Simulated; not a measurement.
{"formula": "TaHS2", "space_group": "R3m", "property": "band gap", "method": {"name": "HSE06, without phonons or spin–orbit coupling, but for the values that name the coupling", "program": "dft", "known_error": "In our tests on 150 semiconductors to which it gave 1 to 4 eV, HSE06 missed the measured gap by 0.3 eV on average, and was up to about 1 eV too narrow in ionic ones."}, "notes": ["HSE06's band edges were sought on its k-mesh, at points where the ground state's bands lie at or near their edges, and where its own levels pointed to a narrower gap. So a place that symmetry doesn't fix is usually taken from those bands, and is only rough.", "The change that spin–orbit coupling makes to the gap is from HSE06 made self-consistent with it.", "In our tests on 16 gaps under 4 eV, HSE06 with the coupling was 0.2 eV narrower than measured on average, and it can be 1 eV narrower in an ionic crystal.", "Coordinates of k are in the reciprocal axes of the conventional cell."], "values": {"band_gap_eV": 2.75, "gap_type": "indirect", "valence_top_at": "near k = (0.06, 0.02, 1.5)", "conduction_bottom_at": "Γ", "least_direct_gap_eV": 2.91, "least_direct_gap_at": "near k = (0.03, 0, 1.5)", "band_gap_with_spin_orbit_eV": 2.66, "least_direct_gap_with_spin_orbit_eV": 2.88}, "structure": {"cell": {"a": 3.325, "c": 18.994}, "sites": [["Ta", "3a", 0, 0, 0], ["H", "3a", 0, 0, 0.3331], ["S", "3a", 0, 0, 0.581], ["S", "3a", 0, 0, 0.7522]], "relaxed_in": "r²SCAN+rVV10", "starting_structure": "a calculated one from the Alexandria database"}, "ground_state": {"method": "r²SCAN+rVV10", "program": "dft", "energy_above_hull_meV_per_atom": 0, "band_gap_eV": 2.24, "band_gap_with_spin_orbit_eV": 2.14, "magnetic_order": "none"}, "run_times": {"this_property": ["HSE06 single point with band energies, 2 runs (4 atoms): 6 s (64 k-points, bands at 4 k-points) and 12 s (196 k-points, bands at 5 k-points) on 16 vCPUs (Intel Xeon).", "HSE06+SOC single point with band energies (4 atoms, 64 k-points, bands at 4 k-points): 34 s on 16 vCPUs (Intel Xeon).", "Together these used 14 vCPU-minutes."]}}